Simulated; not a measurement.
{"formula": "Cs2KMoCl6", "space_group": "Fm-3m", "property": "effective masses", "method": {"name": "r²SCAN+U+rVV10 without spin–orbit coupling or phonons, as the bare bands' conductivity masses, averaged over each edge's carriers at 300 K", "program": "The DFT code and BoltzTraP2 26.3.1"}, "notes": ["The distance to the next band is the least at one k-point, among the states within 0.1 eV of the edge.", "The masses are averaged over magnetic domains.", "The moments are held in their order, which a real crystal may have lost at 300 K. Another order, even of nearly the same energy, can halve or double a heavy mass.", "These masses can depend strongly on the U, and with the same U two codes differed by a quarter in one of our tests. Real carriers in such a crystal may hop as small polarons, which are left out.", "The remaining notes are on the crystal's structure and ground state.", "r²SCAN+U+rVV10 can choose the wrong magnetic order, or give one to a crystal that really has none."], "caution": "Some of these results are doubtful; see the notes after them.", "values": {"electron_mass_mₑ": 1.4, "electron_density_of_states_mass_mₑ": 1.8, "effective_density_of_conduction_states_at_300_K_per_cm3": 6.2e+19, "distance_to_the_next_conduction_band_of_its_spin_eV": 0.09, "hole_mass_mₑ": 3.6, "hole_density_of_states_mass_mₑ": 4.3, "effective_density_of_valence_states_at_300_K_per_cm3": 2.2e+20, "distance_to_the_next_valence_band_of_its_spin_eV": 0.06}, "structure": {"cell": {"a": 10.754}, "sites": [["Cs", "8c", 0.25, 0.25, 0.25], ["K", "4a", 0, 0, 0], ["Mo", "4b", 0.5, 0.5, 0.5], ["Cl", "24e", 0.2711, 0, 0]], "relaxed_in": "r²SCAN+U+rVV10 (U = 2.7 eV on Mo)", "starting_structure": "a calculated one from the Materials Project"}, "ground_state": {"method": "r²SCAN+U+rVV10", "program": "dft", "energy_above_hull_meV_per_atom": 0, "magnetic_order": "antiferromagnetic"}, "notes_on_the_results": {"notes": ["HSE06 puts a band edge in another valley, so the masses may differ from these.", "The magnetic cell is twice as large as the crystal's primitive cell. That folds the bands, so the next band can be the same one, brought from another wavevector.", "The remaining notes are on the crystal's structure and ground state.", "The spins lie 7.6 Å or more apart and hardly couple, so they would be paramagnetic at all but the lowest temperatures.", "The gap in r²SCAN+U+rVV10 may be too narrow, but a U on Mo or W can also open a gap in a crystal that is really a metal."], "on_the_method": {"known_error": "We have no test on magnets or on bands as narrow as its holes', whose masses depend strongly on the functional and the U, and whose real carriers often hop as small polarons."}}, "run_times": {"this_property": ["r²SCAN+U+rVV10 single point with band energies, 6 runs (20 atoms, 64 k-points, spin-polarised): from 6 s (bands at 1 k-point) to 2.5 min (bands at 96 k-points) on 16 vCPUs, summing to 6.9 min.", "BoltzTraP2, band interpolation and Boltzmann transport (20 atoms, 12 bands, 211 irreducible k-points): 3 s on 4 vCPUs (AMD EPYC).", "Together these used 1.8 vCPU-hours."]}}